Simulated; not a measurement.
{"formula": "InGa3As4", "space_group": "P-43m", "property": "point defect", "of": {"defect": "Tb on In's site"}, "method": {"name": "HSE06 supercell at one k-point, with the atoms held where r²SCAN+rVV10 left them after a search in PBEsol, and corrected for its size, with the 4f electrons of Tb held in the core, as many as Tb³⁺ has", "program": "VASP 6.6.1, with our DFT code for the band gap and the permittivities, and pydefect 0.10.1 for the correction", "known_error": "This sort of defect wasn't checked systematically, but donors' levels deeper than 0.1 eV were 0.3 eV from measured ones on average, and anion vacancies' 0.5 eV; any level at which the 4f shell of Tb gains or loses an electron is missing, and so is any charge that needs one."}, "notes": ["Charges from +4 to −4 were calculated, in a supercell of 48 atoms whose images lie 10.0 Å apart. There, at one mean-value k-point, away from Γ, VASP relaxed 30 defect structures with PBEsol, and then, with r²SCAN+rVV10, the best at each charge that the defect held. A relaxation stops, often at its first step in the second functional, once it is predicted to gain under 4 meV more in the first or 8 meV in the second, and that gain is counted. One that runs out of steps may have up to 50 meV left. The size correction (after Kumagai and Oba) uses a static permittivity of 14.3.", "VASP then ran HSE06 on one of the defect's structures and on the perfect cell, with the atoms held. Those are the states that were stable in r²SCAN or might become so, and the hybrid hasn't tested any other charge. The valence-band top is the perfect cell's highest level, moved by r²SCAN's step from its k-point to the true top, and the gap of 1.0 eV is HSE06's by our DFT code.", "The 4f electrons of Tb are held in the core, so any band edge, level or trapping that they would bring is left out.", "An electron that might trap itself beside it wasn't sought. Only the nearest neighbours are listed, so longer bonds may be left out."], "caution": "The crystal's structure or ground state is in some doubt; see the notes after the results.", "values": {"host_band_gap_eV": 1.0, "stable_charges": [0], "transition_levels": []}, "structure": {"cell": {"a": 5.757}, "sites": [["In", "1a", 0, 0, 0], ["Ga", "3c", 0, 0.5, 0.5], ["As", "4e", 0.2596, 0.2596, 0.2596]], "relaxed_in": "r²SCAN+rVV10", "starting_structure": "an ordered model of a disordered alloy, made by putting other elements into a structure from the Materials Project or the Crystallography Open Database and relaxing it with the learned potential PET-OMat"}, "ground_state": {"method": "r²SCAN+rVV10", "program": "our DFT code", "energy_above_hull_meV_per_atom": 20, "magnetic_order": "none"}, "notes_on_the_results": {"notes": ["The defect is neutral at every Fermi level, with no level found in the gap. No positive state was found to be stable in the gap. No negative state was found to be stable in the gap.", "Counting from the valence-band top, the study from r²SCAN+rVV10's energies, in the same gap, has no level in the gap.", "At a charge of 0, it has 4 As at 2.73 Å, where In had 4 As at 2.59 Å.", "The remaining notes are on the crystal's structure and ground state.", "At its size, the gap in r²SCAN+rVV10 is typically 20 to 40% too narrow, by our tests, and can be under half the real one."]}, "run_times": {"this_property": ["Our DFT code, r²SCAN single point, 2 runs (8 atoms): 5 s (54 k-points) and 7 s (256 k-points) on 4 vCPUs (AMD EPYC).", "Our DFT code, r²SCAN single point with band energies, 3 runs (8 atoms): from 5 s (128 k-points, bands at 2 k-points) to 11 s (128 k-points, bands at 48 k-points) on 4 vCPUs (AMD EPYC), summing to 21 s.", "Our DFT code, HSE06 single point with band energies (8 atoms, 5×5×5 k-mesh, bands at 1 k-point): 36 s on 16 vCPUs (AMD EPYC).", "Our DFT code, r²SCAN DFPT Γ-point phonons, permittivity and Born charges with their ground state (8 atoms, 256 k-points, 256-point k-mesh for the density and further k-points of its own for the field's response): 33 s on 16 vCPUs (AMD EPYC).", "pydefect, finite-size charge corrections, 35 runs: 2 to 3 s each on 4 vCPUs, summing to 72 s.", "Its runs, timed or not, include those on the perfect crystal, and the semilocal search for the defect's structures."]}}